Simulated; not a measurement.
{"subject": "Si₃Ge with Al on 1.56% of the Ge sites (1.9×10²⁰ cm⁻³)", "series": ["Dopants on 1.56% of the Ge sites of Si₃Ge (1.9×10²⁰ cm⁻³)", "Al on Ge in Si₃Ge"], "host": {"name": "Si₃Ge", "space_group": "P-4m2", "conventional_vectors_ang": {"a": [0.0, -3.886, 0.0], "b": [3.886, 0.0, 0.0], "c": [0.0, 0.0, 5.493]}, "about": "Its lattice was relaxed beforehand in our DFT code, with r²SCAN. It's an ordered model of an alloy whose real crystals are usually disordered.", "conduction_edge_at": "M", "valence_edge_at": "Γ"}, "cell": {"about": "One neutral dopant in a periodic cell with the undoped lattice, so the dopants form an ordered array, all of them substitutional, with no pairs, clusters or compensating defects. It doesn't show whether so much can be dissolved, or how much of it would be active in a real sample. In particular, one neutral dopant can't form a negative DX centre by taking another's electron.", "formula": "Ge63Si192Al", "nearest_dopants_apart_ang": 19.0, "vectors_ang": [[0.0, 15.542, 10.985], [15.542, 0.0, -10.985], [0.0, 15.542, -10.985]]}, "structure": {"method": "r²SCAN in VASP 6.6.1 (our patched build), on a k-mesh of 3×3×3, through Γ, with our own optimiser. PBEsol first relaxed 6 starts with no symmetry in a cell of 64 atoms: the dopant on its site, with its neighbours moved out or in, with a bond broken in either of two ways, and shaken. r²SCAN then relaxed the lowest few there, each with the symmetry that it nearly had, and the best once more with no symmetry and a bond stretched. The lowest, and up to three others that might be lower at this concentration, were then relaxed in this cell. A form with less symmetry is taken only if it's lower by about 0.03 eV. In r²SCAN, a dopant whose valence differs from the replaced atom's began with a moment, and unless one is given lost it, or was lower without it. A hybrid's own relaxation, which wasn't run, might trap a carrier that this leaves free.", "site": "Ge site, beside 4 Si", "point_group": "-42m", "keeps_the_site's_symmetry": true, "dopant's_move_ang": 0.0, "bonds_ang": ["Si 2.417", "Si 2.417", "Si 2.417", "Si 2.417"], "the_replaced_atom's_bonds_ang": ["Si 2.396", "Si 2.396", "Si 2.396", "Si 2.396"], "atoms_near_the_dopant_ang": ["Al 0.000 0.000 0.000", "Si 0.000 1.957 1.419", "Si -1.957 0.000 -1.419", "Si 1.957 0.000 -1.419", "Si 0.000 -1.957 1.419", "Ge 0.000 3.890 0.014", "Ge 3.890 0.000 -0.014", "Ge 0.000 -3.890 0.014", "Ge -3.890 0.000 -0.014", "Si 1.936 1.958 2.754", "Si -1.958 -1.936 -2.754", "Si 1.958 -1.936 -2.754", "Si -1.958 1.936 -2.754", "Si 1.958 1.936 -2.754", "Si -1.936 -1.958 2.754", "Si 1.936 -1.958 2.754", "Si -1.936 1.958 2.754"]}, "lattice_strain": {"method": "r²SCAN in VASP 6.6.1 (our patched build): the doped cell's stress, less the undoped cell's and corrected for the plane waves' cutoff and the forces left on its atoms, over the host's stiffness. This is the strain that would free the cell, to first order, averaged over the dopant's orientations. It includes the free carriers' own effect. The bands below are at the undoped lattice, and the gap's further change is the undoped host's under this strain, in r²SCAN.", "known_error": "Against measured lattices, for 17 dopants in Si, Ge, diamond, GaAs, GaSb and two oxides, the median error in the strain over the dopants' density was 0.25 Å³, or 9%, with every sign right, which passed our check. In those oxides, Nb's in SrTiO₃ was 1% too large, and Sn's in In₂O₃ 37% too small. It has no layered host.", "mean_linear_strain_percent": 0.02, "by_axis_percent": {"across c": 0.011, "along c": 0.037}, "linear_strain_over_the_dopants'_density_ang3": 1.05, "gap's_further_change_eV": 0.0}, "bands": {"method": "Each method is a self-consistent run in VASP 6.6.1 (our patched build) on the structure above, with a Gaussian smearing of 0.08 eV and no spin–orbit coupling. Our own script unfolds its orbitals by projecting them on the host's Bloch states. A doped cell's band edge is where most of the weight of the host's edge state has gone, so the dopant's own states may lie in the gap beyond it. Where the dopant splits degenerate states, an edge or valley is the mean of those that fold onto one k-point of the cell. Changes are from the same cell with no dopant, and an edge's own shift is against the mean potential at the cores of the host's atoms beyond the dopant's neighbours. A share on an atom is that of the weight within all the atoms' spheres. Carriers count as free where over half of their orbital (or 35%, if that gives a whole number of them) lies on the host's few states nearest the edge, or nearly all on its nearest dozen, and the edge itself holds some. Two filled orbitals that share one such state evenly count as one. The plane waves reach 330 eV, with the PAW files Al_GW, Ge_GW and Si_GW. The undoped host's Fermi surface for that many carriers comes from fine k-meshes of its primitive cell, in the same method, at 0 K, and gives the rigid bands' values. The unfolded band's shift and slope at 4 pairs of k-points then give the values with the dopant, and those with the same carriers in a uniform background in its place. Those points lie away from the array's Bragg planes, on HSE06's surface for the nearest of 0.5, 1, 2 or 3 carriers in the cell. An ordered array also slows an orbital just by mixing in the host's states that it folds nearby, as a random alloy wouldn't. So the slope is divided by that which the same mixture of up to 14 of the nearest would have in the rigid bands. The Fermi level and the edges keep the array's repulsion between those states, except among nearly level ones, whose mean is taken. The optical mass is ne²/ε₀ωp², with ωp unscreened, so a measured plasma edge lies lower by about √ε∞. It has no enhancement by phonons. None of these functionals has the carriers' dynamical screening, which narrows a real doped crystal's gap, and only the hybrid has part of their exchange. The array folds host states near the valence edge onto each other, and the dopant's self-consistent potential mixes them. The scattering potential is the root-mean-square matrix element between those that first become nearly level, about 0.08 eV from the edge and 0.40 Å⁻¹ apart, times the cell's volume. Where a second band is nearly level at the same wavevector, the mean includes the element with it too, which may be zero by symmetry. In the Born approximation the rate of scattering between them goes as its square. It isn't a mobility, and says nothing of scattering between other states. It's left out where the dopant mixes them strongly with further levels.", "known_error": "The masses missed our check against measured plasma energies: for 10 pairs of host and dopant, HSE06's median error was 32%, and the meta-GGAs' 19 to 34%. In HSE06, Mo in In₂O₃ got no mass, and counts as a miss. P in Ge was within 1%, Sn in In₂O₃ about 10% too light, C in GaAs 45% too heavy, and Nb in SrTiO₃ 65% too light. Two labs' masses for Al in ZnO themselves differ by a factor of 1.8. The rise of the absorption edge, or of the Fermi level over the valence edge, missed our check: for 10 donors in oxides and GaN, HSE06's was always above the measured one, by a median of 0.24 eV, or 82%, and the meta-GGAs' by 0.23 to 0.29 eV. It had the right order in 39 of the 41 pairs of one lab's samples that differ by over 0.05 eV. The gap's narrowing by carriers missed our check: for Si in β-Ga₂O₃ and Zn in GaAs, HSE06 gave only about 12% of that inferred from measurements, and the meta-GGAs about 5%. In our tests on F in ZnO and Al in Si, a cutoff of 620 eV with finer grids moved the meta-GGAs' change of gap, Fermi level and mass by at most 1%. For Al in 54 atoms of Si, a finer k-mesh moved HSE06's by 3%, 1% and under 1%. The array's shape matters. For 147 dopants in two shapes of cell, scaled to one concentration, r²SCAN's change of gap differed by a median of 0.012 eV (28% of it), and for one in ten by over 0.04 eV, or more than its own size. Between two shapes of cell, for 120 donors and acceptors in r²SCAN, the dopant's effect on the Fermi level differed by a median of 0.006 eV (2% of its depth), and for one in ten by over 0.04 eV (9%). Its effect on the mass differed by under 4% of the mass for nine in ten.", "r²SCAN, a meta-GGA": {"k_mesh": "3×3×3, through Γ", "spin": "It was run without spin.", "outcome": "Each dopant gives 1 free hole to the host's valence band, or 1.9×10²⁰ cm⁻³.", "undoped_gap_eV": 0.553, "gap_change_eV": -0.022, "conduction_edge": {"shift_eV": 0.019, "weight_kept_percent": 99, "on_the_dopant_percent": 0.3}, "valence_edge": {"shift_eV": 0.041, "weight_kept_percent": 93, "on_the_dopant_percent": 1.2}, "next_valleys": [{"band": "conduction", "at": "0.33 of the way from Γ to Z", "from_the_edge_when_undoped_eV": 0.189, "change_eV": -0.005}], "free_holes": {"with_the_dopant": {"fermi_level_below_the_valence_edge_eV": 0.116, "fermi_level_below_the_conduction_edge_eV": 0.647, "optical_mass_in_electron_masses": 0.314, "unscreened_plasma_energy_eV": 0.909}, "undoped_in_a_uniform_background": {"gap_change_eV": 0.004, "fermi_level_below_the_valence_edge_eV": 0.124, "optical_mass_in_electron_masses": 0.308, "unscreened_plasma_energy_eV": 0.918}, "undoped_with_rigid_bands": {"fermi_level_below_the_valence_edge_eV": 0.124, "optical_mass_in_electron_masses": 0.308, "optical_mass_by_axis": {"across c": 0.31, "along c": 0.304}, "unscreened_plasma_energy_eV": 0.919, "states_at_the_fermi_level_per_eV_cm3": 2.6e+21}, "rigid_bands'_change_with_spin_orbit_coupling": {"fermi_level's_depth_eV": 0.035, "optical_mass_percent": 14}}, "band_at_the_fermi_surface": {"slope_over_the_undoped_band's": 0.98, "at_each_pair_of_k_points": [0.98, 0.98, 0.98, 0.98], "with_only_the_seven_nearest_put_down_to_the_array": 0.98, "with_the_array's_own_slowing": 0.95, "weight_kept_percent": 84, "on_the_dopant_percent": 1.6, "mostly_in_its_shell": "p", "on_the_replaced_atom_when_undoped_percent": 0.6}, "scattering_potential_for_holes_eV_ang3": 200.0}, "TASK, a meta-GGA made for band gaps": {"k_mesh": "3×3×3, through Γ", "spin": "It was run without spin.", "outcome": "Each dopant gives 1 free hole to the host's valence band, or 1.9×10²⁰ cm⁻³.", "undoped_gap_eV": 0.757, "gap_change_eV": -0.024, "conduction_edge": {"shift_eV": 0.021, "weight_kept_percent": 99, "on_the_dopant_percent": 0.3}, "valence_edge": {"shift_eV": 0.045, "weight_kept_percent": 94, "on_the_dopant_percent": 1.1}, "next_valleys": [{"band": "conduction", "at": "0.33 of the way from Γ to Z", "from_the_edge_when_undoped_eV": 0.254, "change_eV": -0.007}], "free_holes": {"with_the_dopant": {"fermi_level_below_the_valence_edge_eV": 0.129, "fermi_level_below_the_conduction_edge_eV": 0.862, "optical_mass_in_electron_masses": 0.286, "unscreened_plasma_energy_eV": 0.953}, "undoped_in_a_uniform_background": {"gap_change_eV": 0.004, "fermi_level_below_the_valence_edge_eV": 0.138, "optical_mass_in_electron_masses": 0.28, "unscreened_plasma_energy_eV": 0.964}, "undoped_with_rigid_bands": {"fermi_level_below_the_valence_edge_eV": 0.138, "optical_mass_in_electron_masses": 0.28, "optical_mass_by_axis": {"across c": 0.282, "along c": 0.276}, "unscreened_plasma_energy_eV": 0.964, "states_at_the_fermi_level_per_eV_cm3": 2.3e+21}}, "band_at_the_fermi_surface": {"slope_over_the_undoped_band's": 0.98, "at_each_pair_of_k_points": [0.98, 0.98, 0.98, 0.98], "with_only_the_seven_nearest_put_down_to_the_array": 0.98, "with_the_array's_own_slowing": 0.95, "weight_kept_percent": 85, "on_the_dopant_percent": 1.5, "mostly_in_its_shell": "p", "on_the_replaced_atom_when_undoped_percent": 0.6}, "scattering_potential_for_holes_eV_ang3": 210.0}, "LAK, a meta-GGA made for gaps and bonding": {"k_mesh": "3×3×3, through Γ", "spin": "It was run without spin.", "outcome": "Each dopant gives 1 free hole to the host's valence band, or 1.9×10²⁰ cm⁻³.", "undoped_gap_eV": 0.929, "gap_change_eV": -0.028, "conduction_edge": {"shift_eV": 0.019, "weight_kept_percent": 99, "on_the_dopant_percent": 0.3}, "valence_edge": {"shift_eV": 0.047, "weight_kept_percent": 92, "on_the_dopant_percent": 1.4, "split_between": [{"shift_eV": -0.237, "weight_percent": 7}, {"shift_eV": 0.047, "weight_percent": 92}]}, "next_valleys": [{"band": "conduction", "at": "0.33 of the way from Γ to Z", "from_the_edge_when_undoped_eV": 0.156, "change_eV": -0.005}], "free_holes": {"with_the_dopant": {"fermi_level_below_the_valence_edge_eV": 0.11, "fermi_level_below_the_conduction_edge_eV": 1.011, "optical_mass_in_electron_masses": 0.33, "unscreened_plasma_energy_eV": 0.888}, "undoped_in_a_uniform_background": {"gap_change_eV": 0.004, "fermi_level_below_the_valence_edge_eV": 0.12, "optical_mass_in_electron_masses": 0.321, "unscreened_plasma_energy_eV": 0.899}, "undoped_with_rigid_bands": {"fermi_level_below_the_valence_edge_eV": 0.12, "optical_mass_in_electron_masses": 0.321, "optical_mass_by_axis": {"across c": 0.322, "along c": 0.318}, "unscreened_plasma_energy_eV": 0.899, "states_at_the_fermi_level_per_eV_cm3": 2.6e+21}}, "band_at_the_fermi_surface": {"slope_over_the_undoped_band's": 0.97, "at_each_pair_of_k_points": [0.97, 0.98, 0.97, 0.97], "with_only_the_seven_nearest_put_down_to_the_array": 0.97, "with_the_array's_own_slowing": 0.94, "weight_kept_percent": 81, "on_the_dopant_percent": 1.9, "mostly_in_its_shell": "p", "on_the_replaced_atom_when_undoped_percent": 0.5}, "scattering_potential_for_holes_eV_ang3": 220.0}, "no_result": {"HSE06": "It wasn't run in this cell."}, "agreement": "The methods agree on the number of free carriers. At the undoped lattice the gap narrows in r²SCAN, TASK and LAK. Against the rigid bands', the optical mass changes by no more than 8% in r²SCAN, TASK and LAK."}, "run_times": ["PBEsol relaxation of a doped cell in VASP, 6 runs (64 atoms): 227 to 409 s each on 8 vCPUs (AMD EPYC, Intel Xeon).", "r²SCAN relaxation of a doped cell in VASP (64 atoms): 488 s on 16 vCPUs (AMD EPYC).", "r²SCAN relaxation of a doped cell in VASP, 2 runs (64 to 256 atoms): 1,279 to 4,581 s each on 32 vCPUs (AMD EPYC, Intel Xeon).", "r²SCAN bands of the doped cell in VASP (256 atoms): 6,877 s on 32 vCPUs (AMD EPYC).", "r²SCAN bands of the undoped cell in VASP (256 atoms): 4,386 s on 32 vCPUs (AMD EPYC).", "r²SCAN bands of the undoped cell with carriers in a uniform background in VASP (256 atoms): 5,598 s on 32 vCPUs (AMD EPYC).", "TASK bands of the doped cell in VASP (256 atoms): 7,212 s on 32 vCPUs (AMD EPYC).", "TASK bands of the undoped cell in VASP (256 atoms): 4,530 s on 32 vCPUs (Intel Xeon).", "TASK bands of the undoped cell with carriers in a uniform background in VASP (256 atoms): 5,767 s on 32 vCPUs (AMD EPYC).", "LAK bands of the doped cell in VASP (256 atoms): 6,508 s on 32 vCPUs (AMD EPYC).", "LAK bands of the undoped cell in VASP (256 atoms): 6,159 s on 32 vCPUs (Intel Xeon).", "LAK bands of the undoped cell with carriers in a uniform background in VASP (256 atoms): 5,829 s on 32 vCPUs (Intel Xeon).", "r²SCAN stress of the doped cell in VASP (256 atoms): 8,412 s on 32 vCPUs (Intel Xeon).", "r²SCAN stress of the undoped cell in VASP (256 atoms): 7,650 s on 32 vCPUs (AMD EPYC)."]}